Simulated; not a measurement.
{"formula": "MnNi2P", "space_group": "Pnma", "property": "electric field gradients and quadrupole couplings", "method": {"name": "r²SCAN", "program": "our DFT code", "known_error": "In our tests on 74 crystals, none a known magnet or with a U, 83 quadrupole couplings lay typically 10% from the measured ones, but small ones can be far off, and in four salts with nearly degenerate d orbitals Fe's Mössbauer splittings were mostly 1.6 to 3 times too large."}, "notes": ["The gradients are for atoms at rest. Vzz is the tensor's principal value of largest size. A coupling is the size of eQVzz/h, for the isotope's tabulated quadrupole moment Q (Stone, IAEA, INDC(NDS)-0833, 2021).", "The gradient at Ni is less sure than the known error says. In our repeats of gradients over 0.3 × 10²¹ V/m² that passed our other checks, our DFT code's and VASP's sizes differed by over a quarter at 17 of 48 sites of Ni and 12 of 44 of Ir, against 4% of all others.", "The remaining notes are on the crystal's structure and ground state.", "A non-collinear magnetic order, of which none was calculated, may be lower.", "r²SCAN can give a metal moments that are too large, or that the real one lacks, and can choose the wrong order."], "caution": "Some of these results are doubtful; see the notes after them.", "values": {"sites": {"Mn": {"Vzz_1e21_V_per_m2": 1.47, "asymmetry": 0.49, "Vzz_axis": "along b", "isotope": "55Mn", "quadrupole_coupling_size_MHz": 11.7, "highest_NQR_line_MHz": 3.36}, "Ni": {"Vzz_1e21_V_per_m2": -3.65, "asymmetry": 0.32, "isotope": "61Ni", "quadrupole_coupling_size_MHz": 14.3, "highest_NQR_line_MHz": 7.27}, "P": {"Vzz_1e21_V_per_m2": 1.46, "asymmetry": 0.56}}}, "structure": {"cell": {"a": 6.464, "b": 6.287, "c": 4.628}, "sites": [["Mn", "4c", 0.0327, 0.25, 0.1163], ["Ni", "8d", 0.1756, 0.0527, 0.6047], ["P", "4c", 0.3839, 0.25, 0.8794]], "relaxed_in": "r²SCAN", "starting_structure": "a calculated one from the Alexandria database"}, "ground_state": {"method": "r²SCAN", "program": "our DFT code", "energy_above_hull_meV_per_atom": 0, "magnetic_order": "antiferromagnetic"}, "notes_on_the_results": {"notes": ["By Löwdin's projections, Mn's d orbitals hold 5.61 electrons, and dxy + dx²−y² − (dxz + dyz)/2 − dz² is +0.05, with z along the axis of Vzz. These counts move charge from anions to cations, so they compare only between sites with like neighbours, and to about 0.03 electron. A positive imbalance makes Vzz more positive, but uneven p orbitals, which aren't counted, often outweigh it.", "At Ni and P, a coarser mesh of k-points may change the gradient by up to a quarter, or by 0.04 × 10²¹ V/m² where it is small.", "The gradients are those of the magnetic state, whose order, uneven filling of the orbitals or slight distortion can give a site a gradient or an asymmetry that the structure's symmetry forbids. Where it makes a site's atoms differ, the largest is given. Vzz runs from +1.03 to +1.47 at Mn, from −3.65 to −3.28 at Ni and from +1.30 to +1.46 at P. An NQR line leaves out the hyperfine field of that order, which would split it.", "The remaining notes are on the crystal's structure and ground state.", "In its magnetic order, a distortion shifts atoms by up to 0.02 Å, which is averaged out in the structure that is given."]}, "run_times": {"this_property": ["Our DFT code, r²SCAN single point with electric field gradients, 2 runs (32 atoms, spin-polarised): 2.1 min (140 k-points) and 2.9 min (256 k-points) on 16 vCPUs (Intel Xeon).", "Our DFT code, r²SCAN single point (32 atoms, 224 k-points, spin-polarised): 2.6 min on 16 vCPUs (Intel Xeon).", "Together these used 2.0 vCPU-hours."]}}